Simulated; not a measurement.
{"formula": "Ca3Ru2O7", "space_group": "Cmc2_1", "property": "lattice thermal conductivity", "of": {"temperature_K": 300}, "method": {"name": "the phonons' Boltzmann equation with three-phonon, four-phonon and isotope scattering but none by electrons or spins, and wave-like tunnelling between branches, on forces from r²SCAN", "program": "The DFT code, phono3py 4.13 and FourPhonon 1.3, with our own scripts for the force constants", "known_error": "In our test on six metals, against the lattice's part in published calculations that have the electrons' scattering, three came within 15% and three were about 2 to 4 times too high, and four carbides and nitrides that we checked for their high values were 4 to 9 times too high."}, "notes": ["The crystal is taken as perfectly ordered, and any mixing of its elements on one kind of site, as in a solid solution, would usually lower the conductivity, and greatly if their masses differ widely.", "The conductivity is a mean over directions, for the perfect lattice as it is at 0 K, whether or not that survives to this temperature.", "The force constants were fitted to the forces in 70 randomly displaced supercells, without the long-range forces of Born charges, which need a gap.", "The forces are those of the ferromagnetic state that was calculated, at 0 K. Heat that the spins carry is left out, and so is their scattering of phonons. That scattering would lower the lattice's part, above all where the spins are disordered.", "In r²SCAN the crystal has no gap, or one of under 0.1 eV. Heat that electrons carry, which is most of a good metal's, is left out, and so is their scattering of phonons. In our test, InAs, InSb and black phosphorus, whose calculated gaps are under 0.1 eV, came within 13% of their measured conductivities. Cu, TiC and θ-TaN came within 15% of the lattice's part in published calculations that have that scattering, but W was 4 times as high. Al was about 2 to 3.5 times as high as published even without it. TiN, HfN, TaC and NbC, which were checked for their high values, were 4 to 9 times as high as published lattice parts.", "The strongest bonds set the cubic forces' share, which says little of a loosely held atom.", "The carriers' medians are weighted by the heat that each mode carries, and that of the free path needn't be the product of the other two. These medians follow whichever modes still carry the heat, so more scattering can raise them.", "Branches are counted from the lowest at each wavevector.", "The phonons' mesh has 294 wavevectors, and a listed mode's share of the heat is that of all its equivalent wavevectors together. The modes nearest Γ also stand for the longer waves that the mesh misses, so their shares, and those of the lowest frequencies, depend on the mesh.", "Tunnelling between branches is in the conductivity, and is left out of the shares of the heat and of the medians. Tunnelling isn't calculated again for any figure in grains, with one isotope or without four-phonon scattering.", "The grains' walls are taken to scatter every phonon.", "The heat capacity and the diffusivity too are the vibrations' alone.", "The supercells' electrons are smeared by 0.2 eV, which weakens any anomaly that comes from the Fermi surface.", "Wavevectors q are in the reciprocal axes of the conventional cell.", "The remaining notes are on the crystal's structure and ground state.", "Without a U, r²SCAN can turn an insulating oxide or halide with moments into a metal.", "r²SCAN can give a metal moments that are too large, or that the real one lacks, and can choose the wrong order."], "caution": "The crystal's structure or ground state is in some doubt; see the notes after the results.", "values": {"conductivity_W_per_m_K": 5.8, "conductivity_by_axis_W_per_m_K": {"a": 5.4, "b": 5.5, "c": 6.6}, "isotopically_pure_conductivity_W_per_m_K": 5.9, "conductivity_in_100_nm_grains_W_per_m_K": 4.0, "lattice_thermal_diffusivity_mm2_per_s": 2.1, "isochoric_heat_capacity_MJ_per_m3_K": 2.76, "heat_carriers": {"median_free_path_nm": 42, "median_speed_km_per_s": 3.5, "median_lifetime_ps": 9.9, "percent_of_heat_capacity_that_carries_half_the_heat": 0.49}, "frequency_below_which_heat_is_carried_cm-1": {"50%": 71, "90%": 195}, "percent_of_heat_by_frequency_cm-1": {"0 to 50": 30, "50 to 100": 43, "100 to 150": 12, "150 to 200": 6, "200 to 250": 4, "250 to 300": 2, "over 300": 3}, "percent_of_heat_by_branch": {"1": 21, "2": 24, "3": 27, "4": 4, "5": 5, "6": 1, "7 to 72": 18}, "modes_that_carry_the_most_heat": [{"branch": 3, "at": "q = (1/3, 0, 1/7)", "equivalent_wavevectors": 4, "frequency_cm-1": 72, "speed_km_per_s": 6.4, "lifetime_ps": 19, "percent_of_heat": 4.8}, {"branch": 3, "at": "q = (1/3, 1/7, 0)", "equivalent_wavevectors": 4, "frequency_cm-1": 71, "speed_km_per_s": 6.5, "lifetime_ps": 15, "percent_of_heat": 4.0}, {"branch": 3, "at": "q = (1/3, 0, 0)", "equivalent_wavevectors": 2, "frequency_cm-1": 43, "speed_km_per_s": 7.3, "lifetime_ps": 28, "percent_of_heat": 3.2}, {"branch": 3, "at": "q = (0, 0, 1/7)", "equivalent_wavevectors": 2, "frequency_cm-1": 57, "speed_km_per_s": 6.4, "lifetime_ps": 20, "percent_of_heat": 3.2}, {"branch": 1, "at": "q = (1/3, 0, 0)", "equivalent_wavevectors": 2, "frequency_cm-1": 22, "speed_km_per_s": 3.8, "lifetime_ps": 97, "percent_of_heat": 3.0}, {"branch": 3, "at": "q = (0, 1/7, 0)", "equivalent_wavevectors": 2, "frequency_cm-1": 55, "speed_km_per_s": 5.9, "lifetime_ps": 21, "percent_of_heat": 3.0}, {"branch": 3, "at": "q = (1/3, 1/7, 1/7)", "equivalent_wavevectors": 8, "frequency_cm-1": 96, "speed_km_per_s": 5.4, "lifetime_ps": 8.3, "percent_of_heat": 2.6}, {"branch": 3, "at": "q = (0, 1/7, 1/7)", "equivalent_wavevectors": 4, "frequency_cm-1": 87, "speed_km_per_s": 6.3, "lifetime_ps": 10, "percent_of_heat": 2.4}], "heat_capacity_weighted_anharmonic_linewidth_percent_of_frequency": 1.8, "cubic_forces_at_classical_thermal_displacements_percent_of_harmonic": 17, "four_phonon_percent_of_heat_carrying_phonons_scattering": 7, "tunnelling_percent_of_conductivity": 11}, "structure": {"cell": {"a": 19.454, "b": 5.374, "c": 5.548}, "sites": [["Ca", "4a", 0, 0.2338, 0], ["Ca", "8b", 0.1884, 0.2431, 0.1151], ["Ru", "8b", 0.0988, 0.2526, 0.5595], ["O", "4a", 0, 0.338, 0.5803], ["O", "8b", 0.0806, 0.0519, 0.2602], ["O", "8b", 0.1169, 0.4504, 0.8542], ["O", "8b", 0.1987, 0.1794, 0.5382]], "relaxed_in": "r²SCAN", "starting_structure": "a calculated one from the Materials Project"}, "ground_state": {"method": "r²SCAN", "program": "dft", "energy_above_hull_meV_per_atom": 8, "magnetic_order": "ferromagnetic", "kind_of_order_is_decided_in_this_method": false}, "notes_on_the_results": {"notes": ["The conductivity would be 7% higher without four-phonon scattering, and unchanged in the relaxation-time approximation.", "Our own correction for the longest sound waves, which phono3py's mesh samples poorly, gives 15% of the conductivity.", "A separate calculation of its harmonic spectrum, by frozen waves, found no imaginary mode at its own wavevectors.", "The remaining notes are on the crystal's structure and ground state.", "Learned potentials relaxed some other structures of this formula and put them higher, and DFT didn't calculate them, so one may still be lower.", "The magnetic order is undecided, since the lowest states are too close to rank with confidence.", "The ground state leaves out spin–orbit coupling, which is strong on Ru, and can change or remove the moments, and with them the order and any gap."]}, "run_times": {"this_property": ["Drawing of randomly displaced supercells: 3 s on 4 vCPUs (Intel Xeon).", "r²SCAN single point, 74 runs (spin-polarised): from 69 s (72 atoms, 24 k-points) to 5.4 min (120 atoms, 24 k-points) on 16 vCPUs, summing to 3.5 h.", "phono3py and FourPhonon, phonon Boltzmann transport with three-phonon scattering and randomly sampled four-phonon processes, after a fit of force constants to given forces (24 atoms, 294 three-phonon q-points): 6.5 min on 16 vCPUs (AMD EPYC).", "Together these used 58 vCPU-hours."]}}